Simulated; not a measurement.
{"material": "amorphous SiO₂/largely crystalline HfO₂ with an oxide layer of 75% B and 25% Ga", "family": "dipole layers between amorphous silica and largely crystalline hafnia", "design": {"dopant": "B", "codopant": "Ga", "share": 25}, "added_cations_1e14_per_cm2": {"B": 5.44, "Ga": 1.81}, "method": "Learned potentials made this structure. NEP89 quenched the two films, and PET-MAD relaxed them, and then, with every mass set to 25 u, melted the middle of the stack at 5000 K, held it at 3200 K for 4.5 ps, cooled it to 1400 K in 9 ps and then to 100 K, and relaxed it. r²SCAN at 500 eV (PAW, Γ point, dipole correction) then relaxed it for up to 12 steps, towards 0.12 eV/Å. Atoms tagged 0 stayed where the potentials put them, and those tagged 2 moved as one body. The undoped stacks' and crystalline oxides' values were calculated beforehand in the DFT code, with the same PAW files. A threshold shift is the vacuum step of a blank, which is the same stack with a layer of HfO₂, less this stack's.", "check_against_measurements": "This method missed its check: for six elements, differences between mean shifts were 0.32 V off, where 0.25 was allowed and predicting no change gives 0.44. That supports a large change's direction, and not its size. The other quantities are unchecked. No measured shift was compared for B. No measured shift was compared for Ga.", "limits": "There is no silicon channel, gate metal or fixed charge, and the layer was put at the interface by hand. The potentials have no explicit long-range electrostatics. PET-MAD's energies favour large dipoles more than r²SCAN's do, so it probably exaggerates differences between layers. The slab's free faces can set its gap. The melt's height is fixed by an assumed volume for each oxide, which the added thickness mostly repeats.", "note": "This is one small glass. Its step scatters from glass to glass by 0.6 to 1.2 V, depending on the layer, so only the mean of many is a prediction. A state's shares are as the DFT code divides it among the atoms, and another division would give other shares.", "zero_of_the_shifts": "The blank only adds HfO₂ to HfO₂, which should shift nothing, yet its vacuum step lies 0.26 ± 0.05 V from that of the stack with no layer, for an unknown cause. So the zero of these shifts is unsure by about that much, and those from the blank were mostly more negative than the measured ones.", "threshold_shift_of_all_cells_V": {"mean": 0.026, "standard_error": 0.08, "cells": 128, "mean_from_the_stack_with_no_layer": 0.29}, "r2SCAN": {"vacuum_step_hafnia_less_silica_eV": -1.326, "slab_gap_eV": 4.108, "highest_filled_state_shares": {"O": 0.94, "Si": 0.0, "Hf": 0.06, "B": 0.0, "Ga": 0.0}, "lowest_empty_state_shares": {"O": 0.4, "Si": 0.0, "Hf": 0.6, "B": 0.0, "Ga": 0.0}, "threshold_shift_V": -0.223, "largest_force_left_eV_per_angstrom": 0.117, "dopants": {"B": {"effective_coordination_number": 2.98, "oxygen_bond_angstrom": 1.37, "share_of_its_oxygens_on_Si": 0.21, "share_of_its_oxygens_on_Hf": 0.43}, "Ga": {"effective_coordination_number": 3.4, "oxygen_bond_angstrom": 1.801, "share_of_its_oxygens_on_Si": 0.29, "share_of_its_oxygens_on_Hf": 0.57}}, "Si_O_Si_bridges": 45, "oxygens_on_one_Si": 6, "O_O_bonds": 0}, "structure_from_the_learned_potentials": {"cell_angstrom": [10.5, 10.5, 29.0], "elements": "O O Si O O O O O O O Si O O O Si Si O O Si Si O O Si Si O O Si O Si Si O Si Si Si Si Si O Si Si O Si O Si O O O O O Si O O O O O O Si O O O O O O O Si O O Si O O O O O Hf O O Hf O O O O O Hf Hf Hf O Hf O O O O Hf O O O Hf O O Hf Hf O O O O O O O Hf O O O Hf Hf Hf O O O O O O O O Hf O O O Hf Hf Hf O Hf O Hf O O Hf O O O O Hf Hf Hf O O O O B B O Ga O B O O O O B O B O B Ga O O", "tags": "01011101001011010000100101111100011100000000010100001111011111011111100021121221221111222221221111221121121221112112212122112112122221121122122111111111111111111111", "positions_angstrom": [[8.918, 8.432, 8.539], [3.17, 0.127, 12.367], [9.775, 1.052, 7.306], [7.583, 10.0, 10.234], [9.254, 8.622, 11.519], [5.478, 0.773, 11.223], [4.837, 8.443, 8.137], [0.487, 6.23, 14.374], [6.283, 1.078, 8.753], [0.777, 1.049, 6.718], [5.779, 8.085, 13.079], [5.702, 6.305, 5.709], [0.93, 10.39, 10.948], [4.976, 6.57, 10.128], [7.134, 6.383, 6.581], [1.636, 10.09, 12.402], [3.78, 4.45, 5.454], [2.109, 9.531, 5.594], [1.842, 8.138, 6.435], [5.511, 2.351, 8.108], [7.209, 8.782, 13.33], [2.535, 3.349, 7.408], [4.111, 5.93, 6.105], [7.967, 3.802, 10.56], [6.579, 3.515, 7.885], [1.563, 8.542, 12.745], [0.572, 1.19, 10.065], [2.818, 6.062, 12.046], [8.756, 9.155, 13.01], [8.361, 8.582, 10.112], [4.159, 5.885, 7.729], [8.142, 3.76, 7.607], [2.794, 3.078, 8.977], [9.997, 1.096, 13.917], [2.597, 4.514, 11.658], [10.276, 3.396, 12.17], [8.94, 2.442, 7.006], [2.239, 0.499, 6.292], [9.228, 8.556, 6.949], [8.087, 7.658, 6.179], [5.133, 6.892, 8.572], [8.111, 5.044, 6.582], [3.501, 2.99, 6.143], [4.367, 2.756, 9.176], [4.866, 2.257, 6.633], [10.458, 2.269, 11.066], [2.849, 6.98, 5.786], [6.673, 4.729, 10.789], [3.508, 9.333, 8.467], [3.264, 0.193, 7.573], [6.653, 6.576, 8.124], [2.259, 8.384, 8.004], [7.444, 7.296, 10.455], [1.113, 4.26, 12.318], [3.678, 3.492, 12.332], [4.331, 10.15, 11.366], [0.204, 7.961, 6.492], [2.486, 4.263, 10.052], [7.579, 2.232, 10.714], [6.033, 6.556, 12.583], [5.056, 8.807, 11.841], [0.951, 0.494, 13.571], [8.663, 4.085, 9.118], [6.78, 0.892, 10.279], [3.576, 9.788, 9.982], [9.01, 4.277, 11.714], [6.313, 6.281, 11.012], [1.899, 1.806, 9.406], [9.969, 2.701, 13.596], [9.102, 10.183, 6.697], [2.8, 1.732, 5.361], [9.939, 0.973, 8.926], [10.301, 8.044, 23.213], [4.86, 0.054, 19.957], [8.368, 5.476, 19.974], [6.801, 2.796, 23.215], [1.621, 4.95, 19.919], [1.554, 4.09, 23.587], [3.301, 1.321, 21.825], [3.113, 7.05, 18.649], [10.299, 9.296, 21.629], [3.301, 2.795, 23.213], [4.221, 1.224, 18.385], [0.009, 9.842, 19.217], [9.898, 7.783, 18.135], [8.431, 6.319, 18.113], [8.551, 1.651, 23.639], [3.301, 6.572, 21.827], [6.802, 6.571, 21.827], [8.549, 9.34, 23.587], [8.551, 5.459, 22.114], [8.539, 10.083, 19.852], [10.302, 6.574, 21.823], [1.55, 1.649, 23.637], [0.059, 4.685, 15.959], [6.169, 1.017, 15.515], [1.595, 3.582, 16.148], [10.265, 3.142, 19.442], [3.301, 8.045, 23.214], [5.05, 1.649, 23.639], [1.73, 10.488, 20.059], [4.749, 8.201, 14.299], [10.3, 1.322, 21.826], [9.173, 3.24, 16.216], [6.721, 5.173, 17.901], [5.052, 6.899, 23.639], [5.131, 6.596, 18.238], [6.8, 9.295, 21.63], [10.3, 4.046, 21.633], [10.21, 4.81, 18.118], [6.646, 9.421, 19.419], [10.418, 7.75, 15.855], [6.802, 8.044, 23.214], [7.084, 7.794, 18.306], [3.896, 4.821, 17.674], [5.047, 4.09, 23.588], [8.547, 4.091, 23.589], [9.661, 1.001, 15.491], [6.801, 1.322, 21.827], [5.236, 2.758, 19.238], [8.553, 6.899, 23.639], [5.051, 0.209, 22.114], [9.62, 8.635, 14.279], [10.493, 1.354, 18.752], [3.301, 4.045, 21.629], [3.467, 4.046, 19.497], [6.848, 3.975, 19.549], [1.55, 0.209, 22.112], [1.238, 6.388, 16.679], [5.051, 5.459, 22.115], [5.05, 9.339, 23.587], [8.549, 0.21, 22.114], [6.8, 4.044, 21.631], [9.046, 6.301, 16.155], [3.152, 8.871, 19.651], [1.549, 9.34, 23.585], [8.402, 2.79, 19.607], [5.103, 5.277, 20.012], [3.301, 9.294, 21.63], [10.301, 2.795, 23.215], [1.159, 6.504, 18.647], [1.55, 5.46, 22.115], [1.55, 6.899, 23.639], [6.107, 0.178, 17.766], [4.768, 2.233, 14.044], [3.841, 4.37, 14.541], [8.954, 1.922, 16.231], [5.065, 1.795, 15.293], [2.97, 8.787, 15.711], [3.362, 3.865, 16.208], [1.035, 9.311, 17.0], [4.224, 8.171, 15.549], [4.287, 2.133, 16.415], [3.205, 9.927, 17.803], [8.896, 0.29, 13.032], [1.236, 8.14, 19.778], [6.772, 0.831, 16.748], [7.965, 1.37, 17.034], [4.086, 3.387, 13.646], [4.857, 7.544, 16.545], [2.385, 9.356, 16.812], [1.567, 6.804, 13.068], [5.081, 8.078, 19.683], [2.689, 2.381, 18.834]]}, "structure_after_r2SCAN": {"cell_angstrom": [10.5, 10.5, 29.0], "elements": "O O Si O O O O O O O Si O O O Si Si O O Si Si O O Si Si O O Si O Si Si O Si Si Si Si Si O Si Si O Si O Si O O O O O Si O O O O O O Si O O O O O O O Si O O Si O O O O O Hf O O Hf O O O O O Hf Hf Hf O Hf O O O O Hf O O O Hf O O Hf Hf O O O O O O O Hf O O O Hf Hf Hf O O O O O O O O Hf O O O Hf Hf Hf O Hf O Hf O O Hf O O O O Hf Hf Hf O O O O B B O Ga O B O O O O B O B O B Ga O O", "tags": "01011101001011010000100101111100011100000000010100001111011111011111100021121221221111222221221111221121121221112112212122112112122221121122122111111111111111111111", "positions_angstrom": [[8.918, 8.432, 8.539], [3.21, 0.108, 12.362], [9.775, 1.052, 7.306], [7.601, 10.033, 10.223], [9.272, 8.662, 11.484], [5.495, 0.792, 11.226], [4.837, 8.443, 8.137], [0.268, 6.119, 14.148], [6.283, 1.078, 8.753], [0.777, 1.049, 6.718], [5.784, 8.158, 13.024], [5.702, 6.305, 5.709], [0.979, 10.352, 10.896], [4.989, 6.545, 10.127], [7.134, 6.383, 6.581], [1.669, 10.098, 12.364], [3.78, 4.45, 5.454], [2.109, 9.531, 5.594], [1.842, 8.138, 6.435], [5.511, 2.351, 8.108], [7.181, 8.924, 13.234], [2.535, 3.349, 7.408], [4.111, 5.93, 6.105], [8.003, 3.817, 10.576], [6.579, 3.515, 7.885], [1.514, 8.576, 12.771], [0.56, 1.174, 10.079], [2.662, 6.139, 11.926], [8.748, 9.218, 12.952], [8.361, 8.608, 10.097], [4.159, 5.885, 7.729], [8.142, 3.76, 7.607], [2.794, 3.078, 8.977], [10.078, 1.111, 13.915], [2.62, 4.571, 11.574], [10.325, 3.36, 12.189], [8.94, 2.442, 7.006], [2.239, 0.499, 6.292], [9.228, 8.556, 6.949], [8.087, 7.658, 6.179], [5.133, 6.892, 8.572], [8.111, 5.044, 6.582], [3.501, 2.99, 6.143], [4.367, 2.756, 9.176], [4.866, 2.257, 6.633], [10.4, 2.151, 11.161], [2.849, 6.98, 5.786], [6.733, 4.762, 10.839], [3.508, 9.333, 8.467], [3.264, 0.193, 7.573], [6.653, 6.576, 8.124], [2.259, 8.384, 8.004], [7.443, 7.328, 10.452], [1.229, 4.093, 12.295], [3.843, 3.68, 12.186], [4.354, 10.165, 11.332], [0.204, 7.961, 6.492], [2.48, 4.318, 9.975], [7.59, 2.254, 10.718], [6.049, 6.611, 12.593], [5.062, 8.795, 11.742], [1.027, 0.599, 13.472], [8.663, 4.085, 9.118], [6.792, 0.918, 10.277], [3.576, 9.833, 9.962], [9.094, 4.27, 11.7], [6.328, 6.305, 11.024], [1.873, 1.847, 9.448], [9.979, 2.766, 13.685], [9.102, 10.183, 6.697], [2.8, 1.732, 5.361], [9.939, 0.973, 8.926], [10.032, 7.816, 22.993], [4.605, -0.148, 19.719], [8.111, 5.243, 19.754], [6.531, 2.568, 22.996], [1.377, 4.737, 19.707], [1.284, 3.861, 23.367], [3.032, 1.092, 21.606], [2.848, 6.897, 18.384], [10.03, 9.067, 21.41], [3.032, 2.566, 22.994], [4.016, 1.022, 18.115], [-0.263, 9.605, 19.012], [9.633, 7.572, 17.907], [8.173, 6.09, 17.881], [8.282, 1.422, 23.42], [3.032, 6.343, 21.608], [6.533, 6.342, 21.607], [8.28, 9.111, 23.368], [8.282, 5.23, 21.895], [8.276, 9.852, 19.652], [10.033, 6.345, 21.604], [1.281, 1.42, 23.418], [-0.225, 4.398, 15.754], [6.208, 1.158, 15.422], [1.358, 3.37, 15.941], [9.931, 2.94, 19.205], [3.032, 7.817, 22.995], [4.781, 1.42, 23.419], [1.462, 10.262, 19.83], [4.778, 8.374, 14.244], [10.031, 1.094, 21.607], [8.975, 2.894, 16.344], [6.452, 4.964, 17.682], [4.782, 6.67, 23.42], [4.862, 6.392, 18.036], [6.531, 9.066, 21.411], [10.031, 3.818, 21.413], [9.952, 4.633, 17.921], [6.39, 9.209, 19.2], [10.202, 7.504, 15.697], [6.533, 7.815, 22.994], [6.841, 7.584, 18.11], [3.6, 4.634, 17.516], [4.778, 3.861, 23.368], [8.278, 3.862, 23.37], [9.877, 0.87, 15.48], [6.532, 1.093, 21.608], [4.983, 2.54, 19.046], [8.284, 6.67, 23.42], [4.782, -0.02, 21.895], [9.541, 8.602, 14.206], [10.229, 1.147, 18.581], [3.031, 3.817, 21.41], [3.202, 3.781, 19.294], [6.563, 3.781, 19.335], [1.28, -0.019, 21.892], [0.987, 6.103, 16.467], [4.781, 5.231, 21.895], [4.781, 9.111, 23.368], [8.28, -0.018, 21.895], [6.531, 3.816, 21.412], [8.808, 6.034, 15.932], [2.88, 8.68, 19.426], [1.28, 9.111, 23.366], [8.081, 2.552, 19.369], [4.824, 5.067, 19.801], [3.032, 9.065, 21.41], [10.032, 2.566, 22.996], [0.924, 6.281, 18.436], [1.281, 5.231, 21.895], [1.28, 6.67, 23.42], [5.909, -0.002, 17.52], [4.896, 2.418, 13.925], [3.643, 4.384, 14.438], [8.973, 1.554, 16.251], [5.073, 1.872, 15.157], [2.8, 8.568, 15.506], [3.108, 3.706, 16.02], [0.859, 9.027, 16.827], [4.096, 8.049, 15.373], [4.147, 2.04, 16.196], [3.014, 9.73, 17.571], [8.955, 0.345, 13.023], [0.969, 7.91, 19.58], [6.711, 0.629, 16.59], [8.024, 0.738, 16.86], [4.124, 3.509, 13.526], [4.645, 7.256, 16.296], [2.2, 9.12, 16.606], [1.406, 6.825, 12.972], [4.812, 7.881, 19.46], [2.465, 2.145, 18.544]]}, "run_times": ["melt and quench of 2 cells with the learned potential PET-MAD, 64 runs (164 atoms): 2,203 to 5,410 s each on 4 vCPUs (AMD EPYC, Intel Xeon).", "r²SCAN relaxation, 128 runs (164 atoms): 99 to 746 s each on 16 vCPUs (AMD EPYC, Intel Xeon).", "HSE06 single point, 4 runs (164 atoms): 382 to 985 s each on 16 vCPUs (AMD EPYC, Intel Xeon)."]}